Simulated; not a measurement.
{"formula": "In", "space_group": "Fm-3m", "property": "the elastic constants, and the bulk, shear and Young's moduli", "method": {"name": "small strains, starting from the crystal as relaxed in r²SCAN+D4", "program": "our DFT code", "run_in": "r²SCAN+D4", "as_run": ["Our DFT code strained the relaxed crystal, in r²SCAN+D4."], "by_quantity": ["elastic constant C₁₁, elastic constant C₁₂, elastic constant C₁₃, elastic constant C₃₃, elastic constant C₄₄, elastic constant C₆₆: r²SCAN+D4; in the listed cell's axes, as a mean over any domains of the calculated Fm-3m structure; from a calculation that gave no moduli"], "in_general": "The cell is strained slightly along each independent direction, its atoms are relaxed, and the elastic constants are read from the stresses, in the ground state's own method and magnetic order. The moduli are Hill's means for a dense polycrystal at 0 K. They say how a perfect crystal gives at first, and nothing of when it yields or breaks. Our DFT code, VASP or ABINIT gives the forces and stresses, and our own scripts fit the constants to them. Outside our DFT code they also relax the atoms, and they correct VASP's stress for its cutoff."}, "notes": ["Our DFT code strained the relaxed crystal, in r²SCAN+D4."], "caution": "Some of these results are doubtful; see the notes after them.", "structure": {"cell": {"a": 4.693}, "sites": [["In", "4a", 0, 0, 0]], "relaxed_in": "r²SCAN+D4", "starting_structure": "a measured one from the Crystallography Open Database"}, "values": {"bulk_modulus_in_GPa": null, "shear_modulus_in_GPa": null, "Young's_modulus_in_GPa": null}, "notes_on_the_results": {"notes": ["Elastic constants in GPa (atoms relaxed under strains of about 2%): C₁₁ = 43.4, C₁₂ = 45.5, C₄₄ = 5.5.", "The crystal is mechanically unstable, and has no moduli: a strain in the proportions ε₁ = ε₂ = −0.5, ε₃ = 1 lowers its energy. That strain's stiffness is so near zero that a small error could reverse this.", "A scan of these strained cells with the program dftd4 found no sharp step in D4."], "on_the_method": {"caveats": ["The crystal is mechanically unstable, and has no moduli: a strain in the proportions ε₁ = ε₂ = −0.5, ε₃ = 1 lowers its energy. That strain's stiffness is so near zero that a small error could reverse this."]}}, "run_times": {"this_calculation": ["Our DFT code, r²SCAN+D4 relaxation in a fixed cell for the elastic constants, 4 runs (1 atom, 25×25×25 k-mesh, 1 step): 6 to 38 s each on 16 vCPUs (Intel Xeon), summing to 65 s.", "Our DFT code, r²SCAN+D4 relaxation in a fixed cell for the elastic constants (1 atom, 25×25×25 k-mesh, 1 step): 10 s on 4 vCPUs (Intel Xeon).", "dftd4, D4 dispersion coefficients under strain (1 atom): 1 s on 4 vCPUs (AMD EPYC).", "Together these used 18 vCPU-minutes."]}}